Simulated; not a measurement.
{"formula": "Bi12GeO20", "space_group": "I23", "property": "the band gap in LAK, TASK, mTASK or HLE17, semilocal stand-ins for a hybrid", "method": {"name": "a meta-GGA made for gaps, starting from the crystal as relaxed in r²SCAN", "program": "VASP 6.6.1", "settings": {"functional": "LAK"}, "run_in": "LAK", "in_general": "Each meta-GGA is self-consistent on the ground state's structure and magnetic order, without spin–orbit coupling. Against measured gaps, our mean signed errors for s–p semiconductors and for insulators over 4.5 eV were: TASK +0.1 and −0.5 eV, mTASK +0.4 and +0.5, LAK −0.2 and −2.4, HLE17 −0.3 and −1.7, and r²SCAN −0.6 and −2.5. All were low for oxides with empty d shells, and TASK averaged −0.7 in oxides and fluorides. VASP gives the levels, and our own scripts find the band edges. Any check in GPAW calls Libxc through a wrapper of our own for LAK and HLE17, and makes some of its PAW files afresh."}, "values": {"band_gap_in_LAK_in_eV": 3.06, "excess_of_the_least_direct_gap_over_the_band_gap_in_LAK_in_eV": 0.34}, "structure": {"cell": {"a": 10.191}, "sites": [["Bi", "24f", 0.0165, 0.1762, 0.6813], ["Ge", "2a", 0, 0, 0], ["O", "8c", 0.1003, 0.1003, 0.1003], ["O", "8c", 0.3049, 0.3049, 0.3049], ["O", "24f", 0.0127, 0.3663, 0.2515]], "relaxed_in": "r²SCAN", "starting_structure": "a measured one from the Crystallography Open Database"}, "notes_on_the_results": {"notes": ["Band gap in LAK, by VASP, on the structure that r²SCAN gave: 3.06 eV, indirect, from Γ to H. The least direct gap is 3.40 eV, at a point near k = (0.6, 0, 0). Here k is in the reciprocal axes of the conventional cell.", "Band gap in r²SCAN itself, by our DFT code in the ground state: 2.94 eV, indirect, from Γ to H."]}, "run_times": {"this_calculation": ["VASP, LAK ground state and band-edge search (33 atoms, 3×3×3 k-mesh): 41 min on 16 vCPUs (AMD EPYC)."]}}